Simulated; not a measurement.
{"material": "amorphous ZrO₂", "defect": "interstitial Au", "method": "These results are calculated by density functional theory, in the hybrid HSE06 unless a key names another functional. The film is modelled by 6 periodic cells, with no surface, which were chosen from 12 for a low energy and a wide gap. First the learned potential PET-MAD-S 1.6 quenched them from the melt at about 70 K/ps, with springs to keep hot anions from pairing. r²SCAN then aged each by keeping whichever of over 100 local disturbances lowered it, and r²SCAN+rVV10 relaxed it to zero stress. Plain r²SCAN then relaxed its atoms once more. Each site is a random hollow of a cell. The film only relaxes about the defect, and isn't melted or annealed with it, so an impurity that was there during growth may be bonded otherwise. The search can move the defect by a bond or more, and to another place at each charge. Our plane-wave PAW DFT code relaxed each charge at fixed volume and spin, first in r²SCAN (500 eV) from distorted starts and from the neighbouring charges' structures, and then in HSE06 (450 eV) from the best of those, at Γ. Spin–orbit coupling and zero-point motion are left out. Charged cells have Kumagai and Oba's correction, and vertical levels that of Gake et al., both in our own code, with the film's dielectric constants from perturbation theory in r²SCAN, at Γ in one to three of its cells.", "known_error": "In our tests, mostly on vacancies, H and main-group guests in oxides and nitrides, a site's thermodynamic level in HSE06 moved by 0.05 eV in VASP at the same structures (root mean square), by 0.2 in a cell four times as large, and by 0.2 with 60% more starts, which moved a mean of six sites by 0.1. Most hardly moved, and a few by 1 eV or more. Those starts moved HSE06's vertical levels by 0.4 eV, and formation energies in both HSE06 and r²SCAN by 0.2, apart from two sites in Si₃N₄. Where we compared them, HSE06's gaps of such cells lay from about 1.5 eV under measured ones (SiO₂ and AlN) to about 1 over (Nb₂O₅), so whether a level near an edge is in a real film's gap isn't settled.", "check_against_measurements": "In HSE06, eleven vertical levels in amorphous oxides were 0.9 eV from measured absorption, photoemission and detrapping energies (root mean square), which misses our bar of 0.6, though an absorption also has the attraction that these leave out. The error in a change was 1.2 eV, against 2.1 for predicting none. HSE06's thermodynamic levels in two silicate glasses failed against redox potentials in melts: under 80% of pairs were in order, and changes were worse than predicting none. A melt compensates each charge and these cells don't, and the errors follow the defect's charge, by about 1 eV for each unit.", "definitions": "A level is the Fermi level at which two relaxed charges are equal in energy, whatever barrier lies between them. A vertical level keeps the atoms of its first charge, and has no attraction between electron and hole. Each method's edges are its own highest filled and lowest empty levels of the same cell with nothing added. They can be tail states, and they and the film's own traps can lie on the miscoordinated atoms that a fast quench leaves. U is the level at which a charge gains an electron less that at which it loses one. It is given only at sites where every carrier is on or beside the defect, and the spin on the Au changes in both steps with no bond between anions made or broken, so its mean needn't be the difference of the mean levels. A carrier counts as spread if under about half of it lies in a sphere of 15 atoms' volume. So small a cell can't hold a shallow, hydrogen-like state. A state with no unpaired electron is spin-restricted. Each method has its own state of each charge, which is the lowest that it found, except that one with a spread carrier has to be 0.7 eV lower to count, and one with a carrier trapped elsewhere 0.5 eV. Charges that weren't tried can be lower, as the film itself can trap further carriers. A bond is any contact within 0.45 Å of the covalent radii's sum that no third atom bridges at over 80°. Formation energies have the Fermi level at the method's own valence edge, and exchange atoms with fcc Au. They leave out what the glass itself gained, where undoing the defect shows a gain. If the Au held all the change, its formal valence would be the charge. An atom's spin or share is that in its Voronoi cell.", "charges_tried": ["+3", "+2", "+1", "0", "−1"], "site": "2 of 6", "place_angstrom": [6.65, 2.02, 1.5], "the_host_cells_atoms_by_number_of_bonds_in_r2scan": {"O": {"2": 3, "3": 43, "4": 26}, "Zr": {"5": 1, "6": 15, "7": 16, "8": 4}}, "structure_before_relaxing_made_from_the_r2scan_host": {"lattice_angstrom": [[10.861, 0.151, -0.11], [0.15, 10.76, 0.045], [-0.113, 0.045, 11.464]], "positions_angstrom": {"O1": [0.73, 4.31, 7.29], "O2": [6.19, 6.11, 2.67], "O3": [8.78, 1.59, 7.95], "O4": [4.35, 8.71, 2.46], "O5": [4.2, 3.57, 3.59], "O6": [9.13, 3.8, 9.23], "O7": [7.6, 9.47, 9.8], "O8": [1.07, 7.69, 3.89], "O9": [5.86, 8.81, 6.15], "O10": [7.68, 1.45, 10.52], "O11": [7.83, 4.8, 4.19], "O12": [6.76, 4.52, 10.33], "O13": [4.13, 9.44, 11.27], "O14": [4.54, 1.29, 11.32], "O15": [1.92, 7.58, 10.97], "O16": [0.41, 2.26, 9.18], "O17": [2.06, 2.89, 0.31], "O18": [6.11, 3.83, 1.19], "O19": [1.89, 5.22, 5.14], "O20": [6.24, 3.5, 5.52], "O21": [0.19, 0.56, 0.43], "O22": [4.6, 7.07, 7.99], "O23": [7.41, 7.14, 4.8], "O24": [0.77, 10.2, 3.79], "O25": [3.66, 10.44, 4.67], "O26": [0.07, 10.2, 6.84], "O27": [3.08, 10.4, 7.68], "O28": [3.69, 4.33, 6.91], "O29": [3.76, 1.9, 5.94], "O30": [10.2, -0.07, 9.42], "O31": [2.92, 2.02, 8.66], "O32": [1.68, 2.32, 4.25], "O33": [6.6, 6.89, 9.81], "O34": [0.8, 1.76, 6.66], "O35": [5.22, 6.02, 5.3], "O36": [10.17, 5.62, 4.28], "O37": [10.24, 1.79, 2.98], "O38": [8.07, 9.63, 7.39], "O39": [2.84, 6.3, 2.16], "O40": [9.06, 10.29, 1.9], "O41": [8.75, 6.04, 10.92], "O42": [6.71, 9.46, 3.83], "O43": [2.85, 5.44, 9.22], "O44": [2.15, 10.86, 10.16], "O45": [7.63, 2.49, 3.04], "O46": [9.8, 7.99, 6.16], "O47": [0.65, 5.04, 10.47], "O48": [8.58, 4.92, 1.79], "O49": [0.96, 8.74, 9.03], "O50": [7.55, 6.92, 7.42], "O51": [1.6, 6.89, 7.17], "O52": [6.26, 4.65, 7.89], "O53": [5.37, 1.07, 2.92], "O54": [9.03, 4.99, 6.86], "O55": [10.57, 6.73, 1.85], "O56": [10.1, 6.87, 8.51], "O57": [10.09, 3.06, 0.39], "O58": [6.09, 0.96, 6.67], "O59": [9.24, 8.35, 3.64], "O60": [0.41, 4.04, 2.4], "O61": [6.71, 10.44, 1.16], "O62": [7.72, 7.58, 1.28], "O63": [10.16, 8.82, 0.2], "O64": [8.83, 10.87, 4.72], "O65": [4.8, 6.33, 11.43], "O66": [9.67, 2.81, 5.3], "O67": [4.3, 3.73, 10.22], "O68": [3.55, 7.81, 4.91], "O69": [1.77, 8.99, 1.58], "O70": [2.76, 0.76, 2.15], "O71": [5.67, 1.89, 8.96], "O72": [5.43, 10.08, 8.53], "Zr73": [6.92, 5.76, 0.53], "Zr74": [5.48, 7.71, 4.08], "Zr75": [2.1, 3.29, 6.04], "Zr76": [3.45, 6.35, 6.39], "Zr77": [9.7, 1.86, 10.3], "Zr78": [2.2, 3.52, 9.95], "Zr79": [5.98, 2.73, 10.94], "Zr80": [10.01, 8.99, 7.95], "Zr81": [4.66, 10.47, 6.44], "Zr82": [8.51, 6.56, 3.11], "Zr83": [-0.11, 6.03, 6.3], "Zr84": [7.44, 0.43, 2.96], "Zr85": [0.94, 1.93, 1.68], "Zr86": [8.24, 5.58, 8.99], "Zr87": [4.92, 5.52, 9.45], "Zr88": [8.14, 9.26, 0.3], "Zr89": [8.09, 9.03, 5.37], "Zr90": [9.41, 3.56, 3.41], "Zr91": [4.7, 10.61, 1.38], "Zr92": [6.38, 8.25, 8.31], "Zr93": [7.22, 0.53, 8.55], "Zr94": [1.25, 6.65, 9.27], "Zr95": [5.25, 2.88, 7.09], "Zr96": [7.05, 5.39, 6.02], "Zr97": [2.51, 9.1, 3.61], "Zr98": [10.63, 8.91, 2.32], "Zr99": [10.33, 5.08, 0.46], "Zr100": [10.6, 0.93, 4.9], "Zr101": [3.9, 0.38, 9.58], "Zr102": [9.94, 3.18, 7.4], "Zr103": [0.9, 9.53, 11.03], "Zr104": [3.56, 7.54, 0.77], "Zr105": [1.12, 0.43, 8.23], "Zr106": [6.09, 3.96, 3.24], "Zr107": [1.28, 5.77, 3.23], "Zr108": [3.61, 1.68, 3.81], "Au109": [6.65, 2.02, 1.5]}}, "gap_in_hse06_ev": 5.35, "gap_in_r2scan_ev": 4.2, "levels": [{"charges": "+3/+2", "above_valence_edge_in_hse06_ev": 1.84, "below_conduction_edge_in_hse06_ev": 3.51, "above_valence_edge_in_r2scan_ev": 1.1}, {"charges": "+2/+1", "above_valence_edge_in_hse06_ev": 1.1, "below_conduction_edge_in_hse06_ev": 4.25, "above_valence_edge_in_r2scan_ev": 0.4}, {"charges": "+1/0", "above_valence_edge_in_hse06_ev": 3.89, "below_conduction_edge_in_hse06_ev": 1.46, "above_valence_edge_in_r2scan_ev": 2.9}, {"charges": "0/−1", "above_valence_edge_in_hse06_ev": 3.26, "below_conduction_edge_in_hse06_ev": 2.09, "above_valence_edge_in_r2scan_ev": 2.41}, {"charges": "+3/+1", "above_valence_edge_in_hse06_ev": 1.47, "below_conduction_edge_in_hse06_ev": 3.88, "above_valence_edge_in_r2scan_ev": 0.75}, {"charges": "+1/−1", "above_valence_edge_in_hse06_ev": 3.58, "below_conduction_edge_in_hse06_ev": 1.77, "above_valence_edge_in_r2scan_ev": 2.66}], "vertical_levels": [{"from_charge": "+3", "to_charge": "+2", "above_valence_edge_in_hse06_ev": 3.32, "below_conduction_edge_in_hse06_ev": 2.03}, {"from_charge": "+2", "to_charge": "+3", "above_valence_edge_in_hse06_ev": 0.44, "below_conduction_edge_in_hse06_ev": 4.91}, {"from_charge": "+2", "to_charge": "+1", "above_valence_edge_in_hse06_ev": 3.1, "below_conduction_edge_in_hse06_ev": 2.25}, {"from_charge": "+1", "to_charge": "+2", "above_valence_edge_in_hse06_ev": 0.11, "below_conduction_edge_in_hse06_ev": 5.24}, {"from_charge": "0", "to_charge": "+1", "above_valence_edge_in_hse06_ev": 2.39, "below_conduction_edge_in_hse06_ev": 2.96}, {"from_charge": "0", "to_charge": "−1", "above_valence_edge_in_hse06_ev": 4.29, "below_conduction_edge_in_hse06_ev": 1.06}, {"from_charge": "−1", "to_charge": "0", "above_valence_edge_in_hse06_ev": 2.27, "below_conduction_edge_in_hse06_ev": 3.08}], "u_by_charge_in_hse06_ev": {"+2": -0.74, "+1": 2.79, "0": -0.63}, "states_in_hse06": [{"charge": "+3", "unpaired_electrons": 0, "carriers": "on or beside the defect", "lowest_of_the_charges_tried_at_fermi_levels": "below 1.47 eV", "formation_energy_in_r2scan_ev": -0.95, "correction_included_in_hse06_ev": 1.59, "bonds_of_the_added_Au": "O at 1.98, O at 1.99, O at 1.99, O at 2.04 Å", "unpaired_electrons_tried_in_either_method": [0, 2], "starts": {"HSE06": 1, "r²SCAN": 18}, "largest_force_ev_per_angstrom": 0.011, "relaxed_positions_of_atoms_that_moved_over_0.15_angstrom": {"O10": [7.84, 1.45, 10.91], "O16": [0.55, 2.3, 9.06], "O21": [0.43, 0.72, 0.35], "O31": [3.09, 1.98, 8.7], "O32": [1.7, 2.37, 4.08], "O37": [10.2, 1.83, 2.75], "O40": [8.96, 10.48, 1.96], "O42": [6.61, 9.45, 3.95], "O45": [7.61, 2.48, 3.2], "O57": [9.86, 3.11, 0.26], "O61": [6.66, 10.32, 1.29], "O63": [10.11, 9.02, 0.28], "O71": [5.9, 1.92, 9.02], "Zr77": [9.82, 1.9, 10.02], "Zr84": [7.24, 0.4, 3.14], "Zr85": [1.2, 2.01, 1.71], "Zr100": [10.55, 0.8, 4.95], "Au109": [9.05, 1.53, 1.16]}}, {"charge": "+2", "unpaired_electrons": 1, "carriers": "on or beside the defect", "formation_energy_in_r2scan_ev": 0.15, "correction_included_in_hse06_ev": 0.93, "bonds_of_the_added_Au": "O at 2.08, O at 2.10, O at 2.19, O at 2.31 Å", "atoms_with_most_spin": [{"atom": "Au109", "spin": 0.48}, {"atom": "O37", "spin": 0.16, "from_the_added_atom_angstrom": 2.2, "bonds": "Zr at 2.07, Au at 2.19, Zr at 2.20, Zr at 2.29 Å"}, {"atom": "O10", "spin": 0.12, "from_the_added_atom_angstrom": 2.3, "bonds": "Zr at 2.15, Zr at 2.20, Au at 2.31, Zr at 2.35 Å"}, {"atom": "O57", "spin": 0.1, "from_the_added_atom_angstrom": 2.1, "bonds": "Zr at 2.07, Zr at 2.08, Au at 2.10, Zr at 2.63 Å"}], "other_minima": [{"uncorrected_energy_over_this_in_hse06_ev": 0.15, "unpaired_electrons": 1}], "unpaired_electrons_tried_in_either_method": [1], "starts": {"HSE06": 2, "r²SCAN": 13}, "largest_force_ev_per_angstrom": 0.019, "relaxed_positions_of_atoms_that_moved_over_0.15_angstrom": {"O16": [0.49, 2.32, 9.05], "O21": [0.39, 0.67, 0.39], "O32": [1.75, 2.45, 4.1], "O57": [9.95, 3.11, 0.25], "O63": [10.13, 8.97, 0.26], "Zr77": [9.76, 1.92, 10.04], "Zr84": [7.25, 0.36, 3.12], "Zr85": [1.14, 2.0, 1.7], "Au109": [8.98, 1.47, 1.15]}}, {"charge": "+1", "unpaired_electrons": 0, "carriers": "on or beside the defect", "lowest_of_the_charges_tried_at_fermi_levels": "above 1.47 eV and below 3.58 eV", "formation_energy_in_r2scan_ev": 0.55, "correction_included_in_hse06_ev": 0.39, "bonds_of_the_added_Au": "O at 2.05, O at 2.08, Zr at 2.77 Å", "unpaired_electrons_tried_in_either_method": [0, 2], "starts": {"HSE06": 1, "r²SCAN": 15}, "largest_force_ev_per_angstrom": 0.044, "relaxed_positions_of_atoms_that_moved_over_0.15_angstrom": {"O32": [1.79, 2.49, 4.19], "O57": [10.21, 3.1, 0.28], "O61": [6.63, 10.2, 1.22], "Zr84": [7.32, 0.25, 3.01], "Au109": [8.11, 2.03, 1.05]}}, {"charge": "0", "unpaired_electrons": 1, "carriers": "on or beside the defect", "formation_energy_in_r2scan_ev": 3.45, "bonds_of_the_added_Au": "O at 2.27, O at 2.32, Zr at 2.78, Zr at 2.81, Zr at 2.85 Å", "atoms_with_most_spin": [{"atom": "Au109", "spin": 0.36}, {"atom": "O10", "spin": 0.13, "from_the_added_atom_angstrom": 2.6, "bonds": "Zr at 2.09, Zr at 2.12, Zr at 2.30 Å"}, {"atom": "O45", "spin": 0.11, "from_the_added_atom_angstrom": 2.3, "bonds": "Zr at 2.15, Zr at 2.18, Zr at 2.18, Au at 2.32 Å"}], "unpaired_electrons_tried_in_either_method": [1], "starts": {"HSE06": 1, "r²SCAN": 14}, "largest_force_ev_per_angstrom": 0.009, "relaxed_positions_of_atoms_that_moved_over_0.15_angstrom": {"O2": [6.25, 6.25, 2.68], "O7": [8.09, 9.05, 9.51], "O10": [7.92, 0.68, 10.46], "O13": [3.97, 9.47, 11.28], "O18": [6.03, 4.02, 1.25], "O26": [-0.09, 10.2, 6.85], "O31": [3.18, 2.08, 8.74], "O38": [8.0, 9.71, 7.23], "O45": [7.58, 2.53, 3.19], "O57": [10.26, 3.09, 0.26], "O61": [6.64, 10.21, 1.16], "O67": [4.23, 3.84, 10.39], "O71": [5.99, 2.08, 9.04], "O72": [5.55, 10.08, 8.71], "Zr79": [5.82, 2.85, 11.0], "Zr80": [9.82, 8.9, 8.13], "Zr88": [8.23, 9.38, 0.14], "Zr105": [1.05, 0.32, 8.12], "Au109": [8.25, 2.3, 0.98]}}, {"charge": "−1", "unpaired_electrons": 0, "carriers": "on or beside the defect", "lowest_of_the_charges_tried_at_fermi_levels": "above 3.58 eV", "formation_energy_in_r2scan_ev": 5.86, "correction_included_in_hse06_ev": -0.26, "bonds_of_the_added_Au": "O at 2.42, Zr at 2.69, Zr at 2.72, Zr at 2.82 Å", "unpaired_electrons_tried_in_either_method": [0], "starts": {"HSE06": 1, "r²SCAN": 12}, "largest_force_ev_per_angstrom": 0.011, "relaxed_positions_of_atoms_that_moved_over_0.15_angstrom": {"O2": [6.25, 6.26, 2.7], "O7": [8.23, 8.71, 9.54], "O10": [7.93, 0.43, 10.28], "O13": [3.96, 9.45, 11.27], "O17": [2.19, 2.82, 0.37], "O18": [6.0, 4.04, 1.27], "O30": [10.34, -0.12, 9.37], "O31": [3.2, 2.06, 8.76], "O45": [7.56, 2.53, 3.29], "O56": [10.15, 6.72, 8.49], "O57": [10.4, 3.08, 0.23], "O61": [6.66, 10.15, 1.13], "O67": [4.22, 3.85, 10.42], "O71": [6.01, 2.14, 9.02], "O72": [5.6, 10.07, 8.73], "Zr77": [9.7, 1.7, 10.25], "Zr79": [5.83, 2.85, 11.03], "Zr80": [9.82, 8.85, 8.17], "Zr88": [8.26, 9.33, 0.1], "Zr93": [7.24, 0.6, 8.39], "Zr105": [1.05, 0.32, 8.13], "Au109": [8.23, 2.29, 0.9]}}]}